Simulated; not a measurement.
{"formula": "Fe2Al", "space_group": "I4/mmm", "property": "magnetic ground state among collinear orders", "method": {"name": "r²SCAN", "program": "dft", "known_error": "On metals of V to Ni other than oxides and halides in our tests, it told rightly whether a magnet has a net moment or is an antiferromagnet in 82 of 96, made strong magnets' net moments 14% too large on average, and gave moments to 13 of 22 that have no magnetic order. Its competing phases and elements may have used any of our builds. Put on one zero, their energies agreed within 0.13 meV per atom in nine of ten, but about one magnetic run in fifty ended in another state."}, "notes": ["The moments are spins alone, and a site's is that within a sphere whose radius is about 0.4 of its atom's shortest bond.", "Moments that are too large can reverse the polarisation's sign, as they do in iron.", "r²SCAN puts the magnetic metals Cr, Fe and Co too low in energy beside many of their compounds, so one that has been made can seem unstable, most of all where that element is among its competing phases.", "In our tests r²SCAN made most magnetic metals' net moments too large, a few by over half. A weak moment can be several times too large, and even a large one may not be real."], "caution": "Some of these results are doubtful; see the notes after them.", "structure": {"cell": {"a": 3.019, "c": 8.164}, "sites": [["Fe", "4e", 0, 0, 0.3253], ["Al", "2a", 0, 0, 0]], "relaxed_in": "r²SCAN", "starting_structure": "a calculated one from the Alexandria database"}, "values": {"magnetic_order": "ferromagnetic", "kind_of_order_is_decided_in_this_method": true, "net_moment_μB_per_formula_unit": 4.9, "magnetisation_T": 1.54, "site_moments_μB": {"Fe": 2.61, "Al": -0.11}, "spin_polarisation_at_fermi_level_percent": -20, "list_of_orders": [{"order": "parallel spins", "energy_meV_per_magnetic_atom": 0}, {"order": "spins opposed in none of the Fe–Fe pairs at 2.46 Å, all at 2.84 Å and none at 3.02 Å", "energy_meV_per_magnetic_atom": 90}, {"order": "spins opposed in 1/4 of the Fe–Fe pairs at 2.46 Å, none at 2.84 Å and half at 3.02 Å", "energy_meV_per_magnetic_atom": 119}, {"order": "spins opposed in half of the Fe–Fe pairs at 2.46 Å, none at 2.84 Å and all at 3.02 Å", "energy_meV_per_magnetic_atom": 254}, {"order": "spins opposed in all of the Fe–Fe pairs at 2.46 Å, none at 2.84 Å and none at 3.02 Å", "energy_meV_per_magnetic_atom": 609}]}, "ground_state": {"method": "r²SCAN", "program": "dft", "energy_above_hull_meV_per_atom": 27}, "notes_on_the_results": {"notes": ["By their coarse meshes of k-points, the list's energies can be several meV off.", "The polarisation is averaged over about 0.1 eV, and is negative since it favours the minority spin.", "The crystal lies 27 meV per atom above another structure of this formula, one from Alexandria in space group P-3m1.", "This is the lowest state found from 11 collinear starts. The list's distances and energies, per Fe, are from rougher runs with fewer k-points, on the structure relaxed from parallel spins. With the two compared states relaxed and with the full k-points, the best other state lies 74 meV per Fe higher. The list leaves out further states, from +256 up."]}}